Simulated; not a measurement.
{"formula": "Pb2Nb2O3(SeO3)4", "space_group": "C2/c", "property": "the gap in a hybrid made for molecules, with unscreened exchange at long range", "method": {"name": "a long-range corrected hybrid, starting from the crystal as relaxed in r²SCAN", "program": "dft", "settings": {"hybrid": "CAM-B3LYP"}, "run_in": "CAM-B3LYP", "as_run": ["The DFT code calculated the crystal as relaxed in r²SCAN, with no atom moved, in CAM-B3LYP, which has 19% exact exchange at short range and 65% at long range, with parameters fitted to molecules."], "in_general": "CAM-B3LYP (Yanai et al., 2004) and LC-ωPBE (Vydrov and Scuseria, 2006) lack a crystal's screening. Spin–orbit coupling and zero-point motion are left out. Allowing for those, in our tests CAM-B3LYP's gaps were 1 to 3 eV too wide in semiconductors and main-group oxides, and LC-ωPBE's 4 to 5, reaching 5 and 7 with partly filled d shells. CAM-B3LYP was within about 1 eV in alkali halides and alkaline-earth fluorides. The DFT code gives the levels and the moments. Our own scripts find the band edges, taking levels between the k-mesh's points from a like hybrid of shorter range.", "caveats": ["Spin–orbit coupling, which is left out, may narrow this gap. In our tests on 186 insulators with lead, pooled over methods from PBE and r²SCAN to hybrids and G₀W₀, it took 0.3 eV off the gap in the median, and up to 1.4."]}, "notes": ["The DFT code calculated the crystal as relaxed in r²SCAN, with no atom moved, in CAM-B3LYP, which has 19% exact exchange at short range and 65% at long range, with parameters fitted to molecules."], "structure": {"cell": {"a": 26.686, "b": 7.062, "c": 7.706, "beta": 94.37}, "sites": [["Pb", "8f", 0.2033, 0.1111, 0.3125], ["Nb", "8f", 0.071, 0.492, 0.2385], ["Se", "8f", 0.0797, 0.0754, 0.5147], ["Se", "8f", 0.1888, 0.3911, 0.9384], ["O", "4e", 0, 0.4974, 0.25], ["O", "8f", 0.0747, 0.2286, 0.6891], ["O", "8f", 0.0754, 0.2236, 0.3363], ["O", "8f", 0.0753, 0.4259, 0.0149], ["O", "8f", 0.1407, 0.0221, 0.5307], ["O", "8f", 0.1485, 0.4957, 0.2866], ["O", "8f", 0.217, 0.2343, 0.813], ["O", "8f", 0.2339, 0.4373, 0.4515]], "relaxed_in": "r²SCAN", "starting_structure": "a measured one from the Crystallography Open Database"}, "values": {"band_gap_by_CAM-B3LYP_in_eV": 6.84}, "notes_on_the_results": {"notes": ["Band gap (CAM-B3LYP): 6.84 eV, indirect, from a point near k = (0.47, 0.42, −0.15) to a point near k = (0, 0.25, 0). At their nearest, the two edges' k-points lie 0.22 Å⁻¹ apart. The least direct gap is 6.86 eV, at the zone-boundary point k = (0.5, 0.5, 0). Spin–orbit coupling, which is left out, may narrow this gap. In our tests on 186 insulators with lead, pooled over methods from PBE and r²SCAN to hybrids and G₀W₀, it took 0.3 eV off the gap in the median, and up to 1.4. r²SCAN's own gap is 3.05 eV, and its least direct gap is 3.08 eV. Here k is in the reciprocal axes of the conventional cell."]}, "run_times": {"this_calculation": ["CAM-B3LYP single point (46 atoms, 9 k-points): 4.7 min on 16 vCPUs (Intel Xeon).", "The DFT code, double-range-separated hybrid single point with band energies (46 atoms, 9 k-points, bands at 9 k-points): 9.0 min on 32 vCPUs (AMD EPYC).", "Together these used 6.0 vCPU-hours."]}}